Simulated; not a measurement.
{"material": "Hf₅Ga₃ on 6H-SiC(0001)", "family": "contacts to silicon carbide", "design": {"semiconductor": "6H-SiC", "face": "(0001)", "contact": "Hf5Ga3"}, "name": "Hf₅Ga₃ on 6H-SiC(0001)", "semiconductor": "6H-SiC", "semiconductor_face": "(0001)", "contact": "Hf5Ga3", "contact_structure": "relaxed from COD 1523286", "contact_space_group": "P6_3/mcm", "spin": "none, so any magnetic order is left out", "terminating_element": null, "segregated_element": null, "method": "Periodic cells of alternating semiconductor and contact, each with two interfaces and its own orientation of the contact, which takes the strain. The learned potential PET-MAD chose each cell's endings and arrangement. Our DFT code then relaxed all but the semiconductor's middle in r²SCAN (PAW, 480 eV). A barrier joins r²SCAN's Fermi level to the bulk's HSE06 band edges through the electrostatic potential in that middle, with spin–orbit coupling in the valence edge. It is the named face's, and the interface energy is the mean of that face's and the opposite one's. The interface energy is against the bulk semiconductor and the strained contact, whose strain energy is the learned potential's, at the chemical potentials given, which are in the middle of any range that is left free, and against the pure element for any added atoms. That with no reservoir has each cell at the potentials that favour it least, of those that the two crystals allow. A relaxation has settled once its forces are under 0.12 eV/Å and the next step promises under 0.03 eV, or once they are under 0.35 eV/Å and two steps have gained under 0.03 eV.", "check_against_measurements": {"summary": "This method failed its comparison with measurements on such contacts. Against 8 published barriers of cleanly laid or reacted contacts on bare 6H-SiC, it was 0.39 eV off (root mean square), and 0.18 eV too high on average. Seven more, on oxygen-covered 3C-SiC, were 0.71 eV too low. Over all 15, the difference between two contacts was 0.51 eV off, which is worse than the 0.41 eV of predicting none, and had the right sign in only 12 of 23 pairs that differ by 0.2 eV or more. Most compounds, and interface energies, are unchecked. The calculated gaps are 0.11 to 0.14 eV under the measured ones in Hara's thesis (Kyoto University). So these values are this method's, and aren't known to be a real contact's.", "properties": {}}, "notes": ["with one cell, the barrier is that of the arrangement found, and another search could give a different one", "on this polar face the barrier is rough, as the potential's slope in the semiconductor's middle is followed in a straight line to the face", "every interface is clean and at 0 K; the search lets the outer 3 to 4 Å of each crystal mix, which for a reactive metal can take up most or all of the contact, as that may be only 11 Å thick", "the search is short and can miss the lowest arrangement, and the barriers have no image lowering or band bending", "the k-mesh is shifted to leave out the zone's centre, so states at a band's very edge aren't sampled; a negative barrier means that the Fermi level lies in the band, and its size is rough", "VASP supplied the band edges' small steps from the k-mesh to the true extrema, and the spin–orbit shift", "the search could add or remove outer atoms, so the element that meets the contact needn't be the one that usually ends this face"], "electron_barrier_eV": 0.76, "hole_barrier_eV": 2.15, "hse06_band_gap_eV": 2.91, "interface_energy_J_per_m2": 1.4, "interface_energy_with_no_reservoir_J_per_m2": 1.53, "values_are": "means over the cells", "cells_without_a_result": 0, "barrier_standard_error_eV": 0.27, "barrier_standard_error_is": "from the 0.27 eV by which such a contact's cells usually scatter", "chemical_potentials_against_the_elements_eV": {"Si": -0.36, "C": -0.36, "Hf": -0.41, "Ga": -0.68}, "cells": [{"contact_face": "(0001)", "contact_strains_percent": [2.3, 2.3], "area_angstrom2": 57.4, "formula": "C63Ga13Hf23Si64", "electron_barrier_eV": 0.76, "hole_barrier_eV": 2.15, "interface_energy_J_per_m2": 1.4, "rough_electron_barrier_at_the_opposite_face_eV": 0.73, "k_mesh": [4, 4, 1], "largest_force_eV_per_angstrom": 0.082, "relaxation_settled": true, "thickest_mixed_layer_angstrom": 0.2, "contact_atoms": 36, "contact_atoms_over_3.6_angstrom_from_the_semiconductors": 20, "structure_from_the_learned_potential": {"lattice_angstrom": [[-1.538, 7.993, 0.0], [-6.153, -5.329, 0.0], [-2.861, -0.015, 35.219]], "species": ["Hf", "Hf", "Ga", "Ga", "Hf", "Ga", "Hf", "Hf", "Ga", "Si", "Hf", "Hf", "Hf", "C", "C", "C", "C", "C", "C", "C", "Si", "Si", "Si", "Si", "Si", "Si", "Si", "C", "C", "C", "C", "C", "C", "C", "Si", "Si", "Si", "Si", "Si", "Si", "Si", "C", "C", "C", "C", "C", "C", "C", "Si", "Si", "Si", "Si", "Si", "Si", "Si", "C", "C", "C", "C", "C", "C", "C", "Si", "Si", "Si", "Si", "Si", "Si", "Si", "C", "C", "C", "C", "C", "C", "C", "Si", "Si", "Si", "Si", "Si", "Si", "Si", "C", "C", "C", "C", "C", "C", "C", "Si", "Si", "Si", "Si", "Si", "Si", "Si", "C", "C", "C", "C", "C", "C", "C", "Si", "Si", "Si", "Si", "Si", "Si", "Si", "C", "C", "C", "C", "C", "C", "C", "Si", "Si", "Si", "Si", "Si", "Si", "Si", "C", "C", "C", "C", "C", "C", "C", "Si", "Si", "Si", "Si", "Si", "Si", "Si", "Hf", "Hf", "Hf", "Ga", "Ga", "Ga", "Hf", "Hf", "Ga", "Ga", "Ga", "Hf", "Hf", "Hf", "Hf", "Hf", "Ga", "Ga", "Ga", "Hf", "Hf", "Hf", "Hf", "Hf"], "cartesian_positions_angstrom": [[-3.523, 1.504, -14.7], [-6.413, -3.159, -14.642], [-6.389, 2.468, -14.534], [-4.154, -1.25, -14.539], [-1.37, -1.008, -14.509], [-2.372, 4.095, -14.487], [-6.712, 0.058, -12.702], [-4.553, 4.636, -12.502], [-4.797, 1.918, -12.354], [-5.416, -2.195, -12.299], [-1.933, 2.653, -12.104], [-3.204, -0.248, -12.054], [-6.016, -5.106, -12.029], [-1.474, 6.276, -10.473], [-1.571, 0.878, -10.464], [-6.223, -1.799, -10.439], [-3.131, 3.572, -10.412], [-3.077, -1.82, -10.403], [-4.597, 0.832, -10.361], [-6.15, 3.56, -10.358], [-1.583, 4.518, -9.826], [-1.517, -0.936, -9.796], [-4.663, -0.946, -9.745], [-6.111, 1.753, -9.735], [-6.171, -3.543, -9.724], [-3.112, 1.771, -9.72], [-4.635, 4.436, -9.707], [-1.538, 4.451, -7.911], [-1.531, -0.888, -7.898], [-4.622, -0.902, -7.868], [-6.145, 1.775, -7.857], [-6.166, -3.552, -7.857], [-3.073, 1.777, -7.854], [-4.617, 4.44, -7.839], [-3.073, -0.01, -7.243], [-3.072, 5.332, -7.239], [-6.158, -0.002, -7.235], [-7.691, 2.657, -7.235], [-1.542, 2.681, -7.236], [-4.618, -2.67, -7.216], [-4.616, 2.663, -7.213], [-4.618, -2.667, -5.339], [-6.156, -0.003, -5.348], [-3.077, -0.004, -5.354], [-4.615, 2.663, -5.336], [-0.003, -0.0, -5.349], [-1.541, 2.67, -5.35], [-3.074, 5.331, -5.351], [-6.157, -3.553, -4.715], [-1.539, 4.443, -4.714], [-4.617, -0.888, -4.716], [-6.156, 1.774, -4.715], [-1.539, -0.889, -4.717], [-3.076, 1.775, -4.717], [-4.613, 4.441, -4.714], [-6.153, -3.553, -2.831], [-1.538, 4.441, -2.831], [-4.615, -0.888, -2.831], [-6.153, 1.776, -2.831], [-1.538, -0.888, -2.831], [-3.077, 1.776, -2.831], [-4.615, 4.441, -2.831], [-1.538, 0.888, -2.204], [-3.077, 3.553, -2.204], [-6.153, -1.776, -2.204], [-1.538, 6.217, -2.204], [-3.077, -1.776, -2.204], [-4.615, 0.888, -2.204], [-6.153, 3.553, -2.204], [-1.538, 0.888, -0.317], [-3.077, 3.553, -0.317], [-6.153, -1.776, -0.317], [-1.538, 6.217, -0.317], [-3.077, -1.776, -0.317], [-4.615, 0.888, -0.317], [-6.153, 3.553, -0.317], [-4.615, -2.664, 0.314], [-6.153, 0.0, 0.314], [-3.077, 0.0, 0.314], [-4.615, 2.664, 0.314], [0.0, 0.0, 0.314], [-1.538, 2.664, 0.314], [-3.077, 5.329, 0.314], [-4.615, -2.664, 2.206], [-6.153, 0.0, 2.206], [-3.077, 0.0, 2.206], [-4.615, 2.664, 2.206], [0.0, 0.0, 2.206], [-1.538, 2.664, 2.206], [-3.077, 5.329, 2.206], [-1.538, 0.888, 2.831], [-3.077, 3.553, 2.831], [-6.153, -1.776, 2.831], [-1.538, 6.217, 2.831], [-3.077, -1.776, 2.831], [-4.615, 0.888, 2.831], [-6.153, 3.553, 2.831], [-1.544, 0.891, 4.722], [-3.074, 3.553, 4.726], [-6.149, -1.772, 4.722], [-1.539, 6.221, 4.726], [-3.079, -1.777, 4.726], [-4.615, 0.889, 4.726], [-6.152, 3.548, 4.722], [-6.153, -3.552, 5.33], [-1.534, 4.445, 5.342], [-4.613, -0.883, 5.353], [-6.151, 1.773, 5.353], [-1.543, -0.885, 5.342], [-3.082, 1.777, 5.353], [-4.615, 4.436, 5.342], [-6.153, -3.551, 7.208], [-1.544, -0.884, 7.236], [-4.614, 4.436, 7.237], [-1.533, 4.445, 7.237], [-4.608, -0.882, 7.262], [-6.151, 1.77, 7.263], [-3.084, 1.78, 7.263], [-3.076, 5.33, 7.842], [-4.622, -2.674, 7.845], [-0.006, 0.013, 7.844], [-1.525, 2.665, 7.845], [-3.065, 0.006, 7.885], [-6.155, -0.012, 7.885], [-4.625, 2.675, 7.886], [-0.011, 0.023, 9.72], [-4.632, -2.68, 9.721], [-1.518, 2.662, 9.722], [-3.078, 5.329, 9.744], [-6.16, -0.031, 9.827], [-3.048, 0.011, 9.828], [-4.642, 2.686, 9.829], [-6.205, 1.764, 10.363], [-4.578, -0.924, 10.368], [-3.065, 1.825, 10.365], [-1.485, -0.916, 10.397], [-4.622, 4.505, 10.399], [-1.591, 4.408, 10.399], [-6.155, -3.55, 10.497], [-4.879, 2.726, 12.525], [-6.068, -0.268, 12.532], [-2.884, 0.205, 12.541], [-1.442, 7.365, 12.562], [-2.127, 2.906, 12.568], [-4.104, -2.275, 12.582], [-3.06, 5.33, 13.311], [-6.157, -3.557, 13.638], [-5.201, 4.049, 15.09], [-0.903, 4.122, 15.101], [-1.574, -0.185, 15.11], [-6.476, 1.542, 15.145], [-3.107, 2.176, 15.158], [-4.246, -1.064, 15.181], [-6.137, -3.547, 16.517], [-3.084, 5.32, 16.452], [-1.482, 7.248, 17.873], [-3.997, -2.266, 17.966], [-2.184, 2.98, 17.902], [-2.724, 0.226, 17.914], [-4.987, 2.87, 17.902], [-6.115, -0.429, 17.901], [-3.047, 5.318, 19.367], [-6.161, -3.609, 19.417]]}, "structure_relaxed_in_r2scan": {"lattice_angstrom": [[-1.538, 7.993, 0.0], [-6.153, -5.329, 0.0], [-2.805, -0.004, 35.204]], "species": ["Hf", "Hf", "Ga", "Ga", "Hf", "Ga", "Hf", "Hf", "Ga", "Si", "Hf", "Hf", "Hf", "C", "C", "C", "C", "C", "C", "C", "Si", "Si", "Si", "Si", "Si", "Si", "Si", "C", "C", "C", "C", "C", "C", "C", "Si", "Si", "Si", "Si", "Si", "Si", "Si", "C", "C", "C", "C", "C", "C", "C", "Si", "Si", "Si", "Si", "Si", "Si", "Si", "C", "C", "C", "C", "C", "C", "C", "Si", "Si", "Si", "Si", "Si", "Si", "Si", "C", "C", "C", "C", "C", "C", "C", "Si", "Si", "Si", "Si", "Si", "Si", "Si", "C", "C", "C", "C", "C", "C", "C", "Si", "Si", "Si", "Si", "Si", "Si", "Si", "C", "C", "C", "C", "C", "C", "C", "Si", "Si", "Si", "Si", "Si", "Si", "Si", "C", "C", "C", "C", "C", "C", "C", "Si", "Si", "Si", "Si", "Si", "Si", "Si", "C", "C", "C", "C", "C", "C", "C", "Si", "Si", "Si", "Si", "Si", "Si", "Si", "Hf", "Hf", "Hf", "Ga", "Ga", "Ga", "Hf", "Hf", "Ga", "Ga", "Ga", "Hf", "Hf", "Hf", "Hf", "Hf", "Ga", "Ga", "Ga", "Hf", "Hf", "Hf", "Hf", "Hf"], "cartesian_positions_angstrom": [[-3.59, 1.512, -14.71], [-6.45, -3.159, -14.655], [-6.448, 2.45, -14.576], [-4.226, -1.242, -14.551], [-1.425, -1.056, -14.587], [-2.45, 4.082, -14.515], [-6.846, 0.084, -12.712], [-4.583, 4.642, -12.482], [-4.846, 1.867, -12.361], [-5.464, -2.125, -12.309], [-2.001, 2.658, -12.14], [-3.208, -0.276, -12.09], [-6.029, -5.08, -12.081], [-1.476, 6.262, -10.483], [-1.566, 0.875, -10.465], [-6.196, -1.804, -10.415], [-3.129, 3.571, -10.41], [-3.079, -1.818, -10.398], [-4.586, 0.85, -10.342], [-6.154, 3.573, -10.372], [-1.572, 4.503, -9.83], [-1.513, -0.941, -9.809], [-4.651, -0.929, -9.743], [-6.112, 1.756, -9.76], [-6.166, -3.54, -9.732], [-3.108, 1.767, -9.722], [-4.638, 4.437, -9.713], [-1.534, 4.452, -7.906], [-1.526, -0.888, -7.9], [-4.617, -0.899, -7.862], [-6.141, 1.778, -7.864], [-6.162, -3.559, -7.857], [-3.062, 1.782, -7.852], [-4.614, 4.439, -7.843], [-3.066, -0.006, -7.248], [-3.068, 5.332, -7.245], [-6.154, 0.002, -7.242], [-7.686, 2.656, -7.24], [-1.534, 2.68, -7.238], [-4.615, -2.67, -7.224], [-4.612, 2.663, -7.223], [-4.615, -2.667, -5.338], [-6.152, -0.001, -5.347], [-3.071, -0.003, -5.351], [-4.61, 2.662, -5.337], [0.002, -0.002, -5.346], [-1.535, 2.672, -5.345], [-3.072, 5.331, -5.349], [-6.153, -3.553, -4.717], [-1.535, 4.444, -4.716], [-4.613, -0.888, -4.719], [-6.152, 1.775, -4.717], [-1.535, -0.889, -4.718], [-3.072, 1.776, -4.719], [-4.611, 4.44, -4.717], [-6.153, -3.553, -2.831], [-1.538, 4.441, -2.831], [-4.615, -0.888, -2.831], [-6.153, 1.776, -2.831], [-1.538, -0.888, -2.831], [-3.077, 1.776, -2.831], [-4.615, 4.441, -2.831], [-1.538, 0.888, -2.204], [-3.077, 3.553, -2.204], [-6.153, -1.776, -2.204], [-1.538, 6.217, -2.204], [-3.077, -1.776, -2.204], [-4.615, 0.888, -2.204], [-6.153, 3.553, -2.204], [-1.538, 0.888, -0.317], [-3.077, 3.553, -0.317], [-6.153, -1.776, -0.317], [-1.538, 6.217, -0.317], [-3.077, -1.776, -0.317], [-4.615, 0.888, -0.317], [-6.153, 3.553, -0.317], [-4.615, -2.664, 0.314], [-6.153, 0.0, 0.314], [-3.077, 0.0, 0.314], [-4.615, 2.664, 0.314], [0.0, 0.0, 0.314], [-1.538, 2.664, 0.314], [-3.077, 5.329, 0.314], [-4.615, -2.664, 2.206], [-6.153, 0.0, 2.206], [-3.077, 0.0, 2.206], [-4.615, 2.664, 2.206], [0.0, 0.0, 2.206], [-1.538, 2.664, 2.206], [-3.077, 5.329, 2.206], [-1.538, 0.888, 2.831], [-3.077, 3.553, 2.831], [-6.153, -1.776, 2.831], [-1.538, 6.217, 2.831], [-3.077, -1.776, 2.831], [-4.615, 0.888, 2.831], [-6.153, 3.553, 2.831], [-1.542, 0.891, 4.719], [-3.075, 3.551, 4.721], [-6.149, -1.774, 4.719], [-1.537, 6.22, 4.721], [-3.079, -1.776, 4.721], [-4.615, 0.889, 4.723], [-6.154, 3.548, 4.719], [-6.153, -3.553, 5.34], [-1.534, 4.442, 5.34], [-4.613, -0.884, 5.354], [-6.151, 1.773, 5.355], [-1.541, -0.884, 5.34], [-3.081, 1.776, 5.354], [-4.616, 4.436, 5.34], [-6.154, -3.552, 7.217], [-1.543, -0.883, 7.225], [-4.616, 4.436, 7.225], [-1.533, 4.442, 7.225], [-4.608, -0.882, 7.259], [-6.152, 1.768, 7.262], [-3.084, 1.779, 7.26], [-3.076, 5.33, 7.831], [-4.618, -2.675, 7.859], [-0.008, 0.009, 7.861], [-1.527, 2.666, 7.861], [-3.06, 0.004, 7.888], [-6.158, -0.018, 7.886], [-4.626, 2.677, 7.887], [-0.008, 0.013, 9.73], [-4.621, -2.676, 9.726], [-1.524, 2.665, 9.729], [-3.077, 5.332, 9.706], [-6.163, -0.04, 9.827], [-3.037, 0.011, 9.83], [-4.643, 2.692, 9.828], [-6.206, 1.754, 10.375], [-4.57, -0.923, 10.379], [-3.067, 1.83, 10.382], [-1.473, -0.932, 10.412], [-4.608, 4.52, 10.405], [-1.613, 4.409, 10.407], [-6.151, -3.549, 10.564], [-4.872, 2.707, 12.526], [-6.065, -0.279, 12.528], [-2.924, 0.202, 12.537], [-1.407, 7.343, 12.587], [-2.135, 2.881, 12.585], [-4.119, -2.27, 12.577], [-3.073, 5.33, 13.174], [-6.149, -3.568, 13.558], [-5.211, 4.058, 15.056], [-0.911, 4.102, 15.057], [-1.562, -0.186, 15.057], [-6.479, 1.536, 15.15], [-3.115, 2.177, 15.168], [-4.249, -1.071, 15.163], [-6.144, -3.539, 16.481], [-3.073, 5.324, 16.413], [-1.472, 7.245, 17.858], [-4.003, -2.25, 17.888], [-2.196, 2.975, 17.869], [-2.677, 0.214, 17.874], [-4.998, 2.897, 17.884], [-6.142, -0.449, 17.844], [-3.088, 5.3, 19.317], [-6.159, -3.57, 19.364]]}}], "notes_on_the_results": {"notes": ["the search could add or remove atoms at the chemical potentials given, as if from a reservoir, and the interface energy includes what that gained; had the two crystals been their only source, with pure elements left over, the same cells would give 1.53 J/m², or less if those elements reacted in turn"]}, "run_times": ["structure search with the learned potential PET-MAD (163 atoms): 852 s on 16 vCPUs (AMD EPYC).", "r²SCAN relaxation in our DFT code (163 atoms): 180 s on 16 vCPUs (Intel Xeon).", "r²SCAN single point in our DFT code (163 atoms): 1,727 s on 16 vCPUs (Intel Xeon)."]}